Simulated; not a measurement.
{"formula": "Sc2CuSi2", "space_group": "C2/m", "property": "orbital make-up of the electronic states", "method": {"name": "r²SCAN, with Löwdin's projections of the states", "program": "our DFT code", "known_error": "In our tests on 61 crystals, our DFT code and VASP agreed within 0.05 eV on a centre and 1 point on a share nine times in ten, but another choice of orbitals often changes a share by 10 to 60% of itself, and typically moves a centre by 0.1 eV, or by 0.3 for an early metal's d and 0.7 for a metal's p."}, "notes": ["Our DFT code projects the states on free atoms' orbitals, made orthogonal by Löwdin's method, and our own script averages over energy, so counts and shares are approximate.", "A shell's centre is the mean energy of the middle 80% of its filled states, over all its element's atoms, and its marks are the means around their 10% and 90% points. Its count includes its share of the bonds, so a formally empty shell has one too.", "Energies are from the Fermi level, and states are counted down to −12 eV, or −17 for Sc 3d and Si 3p. A shell may have gaps between its marks, so its centre is a mean and needn't be a level. Weight in a distant band can pull a mark far out, and the centre too.", "Densities of states are of both spins, and are converged to about 5%, except beside narrow peaks and in dips. Those at the Fermi level are averaged over about 0.1 eV, so beside a steep edge they take in its tail.", "The rest of the states lies in shells that aren't named, such as most elements' outer s, or in no orbital, as between the atoms. Most metals' empty p shells aren't projected on, so their neighbours' counts and shares take in part of that weight.", "The d shell of Sc is wide enough to take in part of the neighbours' states, so its weight in the filled states and at the Fermi level can be too high."], "caution": "The crystal's structure or ground state is in some doubt; see the notes after the results.", "structure": {"cell": {"a": 9.858, "b": 3.997, "c": 9.504, "beta": 118.02}, "sites": [["Sc", "4i", 0.0026, 0, 0.3244], ["Sc", "4i", 0.1856, 0, 0.0997], ["Cu", "4i", 0.278, 0, 0.6425], ["Si", "4i", 0.3612, 0, 0.4311], ["Si", "4i", 0.4794, 0, 0.1159]], "relaxed_in": "r²SCAN", "starting_structure": "a calculated one from the Alexandria database"}, "values": {"filled_shells": {"Sc 3d": {"electrons_per_atom": 2.0, "centre_eV": -2.0, "lower_mark_eV": -6.2, "upper_mark_eV": -0.2}, "Cu 3d": {"electrons_per_atom": 9.7, "centre_eV": -4.03, "lower_mark_eV": -4.9, "upper_mark_eV": -2.8}, "Si 3p": {"electrons_per_atom": 3.3, "centre_eV": -3.3, "lower_mark_eV": -6.5, "upper_mark_eV": -1.2}}, "states_at_the_fermi_level_per_eV_per_atom": 0.55, "mean_states_per_eV_per_atom_in_ranges_from_the_fermi_level": {"−1.5 to 0 eV": 0.42, "−0.3 to 0 eV": 0.5, "0 to 0.3 eV": 0.49, "0 to 1.5 eV": 0.48}, "shares_at_the_fermi_level_percent": {"Sc 3d": 69, "Si 3p": 14, "Cu 3d": 4, "the rest": 13}, "states_at_the_fermi_level_per_eV_per_atom_of_its_element": {"Sc 3d": 0.96, "Cu 3d": 0.1, "Si 3p": 0.19}}, "ground_state": {"method": "r²SCAN", "program": "our DFT code", "energy_above_hull_meV_per_atom": 21, "magnetic_order": "ferromagnetic", "kind_of_order_is_decided_in_this_method": false}, "notes_on_the_results": {"notes": ["Within 1.5 eV of the Fermi level the density of states, per eV and atom and averaged over about 0.1 eV, is highest (0.58) at +0.65 eV. Within 1.5 eV of the Fermi level it is lowest (0.32) at −0.75 eV.", "The remaining notes are on the crystal's structure and ground state.", "The magnetic order is undecided, since a rougher run with opposed spins, which are slight within the atomic spheres, ended near or below parallel spins and wasn't followed up. DFT often gives a metal weak moments that the real one lacks, so this one's may not be real."]}, "run_times": {"this_property": ["Our DFT code, r²SCAN single point with density of states (10 atoms, 10×10×10 k-mesh, 18×18×18 k-mesh for the density of states, spin-polarised): 8.8 min on 16 vCPUs (AMD EPYC)."]}}